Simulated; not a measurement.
{"formula": "Y6BTe5", "space_group": "C2/m", "property": "relaxed structure and formation energy", "method": {"name": "r²SCAN+rVV10", "program": "dft"}, "notes": ["A learned potential took the relaxation's first steps, and DFT finished it. No distortion of lower symmetry was looked for, except any that an order of spins or orbitals brings, so the crystal may be unstable against one.", "The values with spin–orbit coupling rest on a further run, with no atom moved. All the others leave it out.", "The hull is built from a list of measured and predicted phases of these elements, in the same method. Most of those were relaxed by a learned potential and then loosely by DFT, which in a few left the potential's cell as it was.", "In our tests the cohesive energies of 22 transition metals missed by 0.4 eV per atom on average, and a compound carries its elements' errors in proportion.", "The states at the Fermi level are averaged over about 0.1 eV.", "A label such as Y1 counts that element's sites, in the structure's order.", "Our list of phases has no other structure of this formula, so none was compared."], "values": {"formation_energy_eV_per_atom": -1.45, "energy_above_hull_meV_per_atom": 0, "cohesive_energy_eV_per_atom": 5.19, "band_gap_eV": 0.0, "states_at_fermi_level_per_eV_per_atom": 0.49, "unenhanced_sommerfeld_coefficient_mJ_per_K2_per_mol_of_atoms": 1.14, "density_g_per_cm3": 5.93, "volume_Å3_per_atom": 27.6, "magnetic_order": "none", "formation_energy_with_spin_orbit_eV_per_atom": -1.443, "band_gap_with_spin_orbit_eV": 0.0, "states_at_fermi_level_with_spin_orbit_per_eV_per_atom": 0.49, "dimensions_of_bonding": 3, "is_polar": false, "nearest_neighbours_Å": {"Y–B": 2.62, "Y–Te": 3.05}, "neighbours": {"Y1": "1 B at 2.65 Å, 5 Te (2 at 3.08, 2 at 3.11 and 1 at 3.40 Å) and 4 Y (2 at 3.69 and 2 at 3.76 Å) [YBTe₅ octahedron, uneven bonds, angles 82 to 98°]", "Y2": "1 B at 2.62 Å, 5 Te at 3.05 to 3.31 Å and 4 Y at 3.69 to 3.76 Å [YBTe₅ octahedron, angles 80 to 100°]", "B": "6 Y (4 at 2.62 and 2 at 2.65 Å)", "Te1": "6 Y (4 at 3.05 and 2 at 3.40 Å)", "Te2": "6 Y (2 at 3.06, 2 at 3.07 and 2 at 3.08 Å)", "Te3": "6 Y (2 at 3.06, 2 at 3.11 and 2 at 3.31 Å)"}, "lowest_mixture_of_other_formulas": [{"formula": "YTe", "space_group": "P6_3/mmc", "share_of_atoms": 0.667, "formation_energy_eV_per_atom": -1.578, "structure_is_by_analogy": true}, {"formula": "Y3Te2", "space_group": "Pnma", "share_of_atoms": 0.208, "formation_energy_eV_per_atom": -1.281, "structure_is_from": "Alexandria"}, {"formula": "YB2", "space_group": "P6/mmm", "share_of_atoms": 0.125, "formation_energy_eV_per_atom": -0.653, "structure_is_from": "the Materials Project"}], "energy_above_that_mixture_meV_per_atom": -50}, "structure": {"cell": {"a": 7.445, "b": 12.795, "c": 7.373, "beta": 109.41}, "sites": [["Y", "4i", 0.2099, 0, 0.7722], ["Y", "8j", 0.2158, 0.1445, 0.2176], ["B", "2a", 0, 0, 0], ["Te", "2d", 0, 0.5, 0.5], ["Te", "4g", 0, 0.336, 0], ["Te", "4h", 0, 0.1795, 0.5]], "relaxed_in": "r²SCAN+rVV10", "before_relaxation": {"source": "a guess, made by putting other elements into another crystal's structure, and relaxing or resizing it with learned potentials", "space_group": "C2/m", "cell": {"a": 7.529, "b": 12.94, "c": 7.391, "beta": 109.31}, "sites": [["Y", "4i", 0.2064, 0, 0.7738], ["Y", "8j", 0.2119, 0.1419, 0.2147], ["B", "2a", 0, 0, 0], ["Te", "2d", 0, 0.5, 0.5], ["Te", "4g", 0, 0.3362, 0], ["Te", "4h", 0, 0.1811, 0.5]]}}, "notes_on_the_results": {"notes": ["Through its 5 Te, each Y shares edges with 8 Y, and corners with 9 Y (Y–Te–Y 74 to 180°). That count leaves out B.", "The formation energy is relative to hcp Y (ferromagnetic in r²SCAN+rVV10, unlike the real metal; the moments lower that metal by about 40 meV per Y atom), α-rhombohedral B and trigonal Te.", "The YTe in the mixture lies 35 meV per atom below a measured form, which is in space group Fm-3m (COD 9008769).", "The relaxed crystal is itself among the listed phases, one built by analogy with a form of Y₆CTe₅.", "No lower state came from starting with parallel or opposed spins. The first, coarse run had moments, which died in the relaxation."], "on_the_method": {"known_error": "On compounds with a large volume per atom in our tests, it missed measured formation enthalpies by 0.06 eV per atom and volumes by 1.7% on average. Its competing phases and elements may have used any of our builds. Put on one zero, their energies agreed within 0.13 meV per atom in nine of ten, but about one magnetic run in fifty ended in another state."}}, "run_times": {"relaxation_and_ground_state": ["The learned potential PET-MAD, first guess at the structure, which DFT may not use (12 atoms): 14 s on 4 vCPUs (AMD EPYC).", "r²SCAN+rVV10 single point (12 atoms, 3×3×3 k-mesh, spin-polarised): 14 s on 4 vCPUs (AMD EPYC).", "r²SCAN+rVV10 single point, 11 runs: from 6 s (12 atoms, 5×5×5 k-mesh, light settings) to 25 s (12 atoms, 5×5×5 k-mesh, spin-polarised, light settings) on 16 vCPUs (AMD EPYC), summing to 2.5 min.", "r²SCAN+rVV10 relaxation, 2 runs (12 atoms, 5×5×5 k-mesh, spin-polarised, 5 steps): 30 to 35 s each on 16 vCPUs (AMD EPYC).", "r²SCAN+rVV10 single point with band energies (12 atoms, 135 k-points, bands at 209 k-points): 18 s on 16 vCPUs (AMD EPYC).", "r²SCAN+rVV10 single point with density of states (12 atoms, 4×4×4 k-mesh, 8×8×8 k-mesh for the density of states): 11 s on 16 vCPUs (AMD EPYC).", "r²SCAN+rVV10+SOC single point with density of states (12 atoms, 4×4×4 k-mesh, 8×8×8 k-mesh for the density of states): 51 s on 16 vCPUs (AMD EPYC).", "Together these used 80 vCPU-minutes."]}}